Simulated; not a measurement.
{"formula": "C5H3BrO2", "space_group": "Pna2_1", "property": "Bader charges", "method": {"name": "r²SCAN+rVV10, with Bader's analysis of the density", "program": "our DFT code", "known_error": "In our tests on over 100 crystals, our DFT code's and VASP's mean charges of an element differed by 0.01 e in the median, and by about 0.3 e at most, in perchlorates, where our DFT code's match a calculation with all the electrons."}, "notes": ["Sites are numbered by element in the order of the structure's list, and are given only where an element's atoms differ by 0.05 e or more.", "A Bader charge is not an oxidation state: in a salt it's usually smaller, and in an alloy it also counts how the atoms share the space.", "Our own script averages the atoms' charges, and gives any maximum of the density on a bond between two like atoms of a non-metal or metalloid to those atoms.", "The remaining notes are on the crystal's structure and ground state.", "In a crystal of molecules, the gap in r²SCAN+rVV10 was typically 35 to 45% narrower than by G₀W₀ in our tests."], "values": {"mean_charges_e": {"C": 0.4, "H": 0.13, "O": -1.19, "Br": -0.05}, "charges_of_unlike_sites_e": {"C1": 1.55, "C2": -0.08, "C3": 0.47, "C4": 0.04, "C5": 0.05, "O1": -1.14, "O2": -1.23}, "mean_basin_volumes_Å3": {"C": 9.4, "H": 5.9, "O": 15.7, "Br": 33.5}}, "structure": {"cell": {"a": 10.482, "b": 12.927, "c": 3.88}, "sites": [["C", "4a", 0.0201, 0.1804, 0], ["C", "4a", 0.1025, 0.2624, 0.1135], ["C", "4a", 0.1594, 0.0649, 0.3058], ["C", "4a", 0.2078, 0.2445, 0.3088], ["C", "4a", 0.238, 0.1418, 0.4068], ["H", "4a", 0.1695, 0.9834, 0.3639], ["H", "4a", 0.1785, 0.6259, 0.0619], ["H", "4a", 0.2313, 0.8073, 0.8916], ["O", "4a", 0.0547, 0.0829, 0.1154], ["O", "4a", 0.074, 0.8138, 0.3182], ["Br", "4a", 0.0584, 0.3968, 0.9679]], "relaxed_in": "r²SCAN+rVV10", "starting_structure": "a measured one from the Crystallography Open Database"}, "ground_state": {"method": "r²SCAN+rVV10", "program": "our DFT code", "energy_above_hull_meV_per_atom": 316, "magnetic_order": "none"}, "run_times": {"this_property": ["Our DFT code, r²SCAN+rVV10 single point with Bader charges (44 atoms, 84 k-points): 45 s on 16 vCPUs (Intel Xeon)."]}}